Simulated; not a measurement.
{"material": "amorphous Be₂Nd₂O₅ on GaN", "family": "amorphous insulators on GaN and silicon carbide", "design": {"channel": "GaN", "host": "Be", "guest": "Nd", "share": 0.5, "nitrogen": 0}, "what": "one periodic stack of amorphous Be₂Nd₂O₅ and GaN(0001), with two interfaces", "formula": "Be26Ga120Nd26H18N120O74", "method": "Quenched from the melt with the learned potential PET-MAD, and partly relaxed in r²SCAN (our DFT code) with the channel's inner planes held. The barriers use this stack's line-up, HSE06 edges for the channel, and dielectric-dependent PBE0 edges for the vibrating glass. The channel is two mirrored halves, whose backs are capped with hydrogen and face each other across a gap.", "check_against_measurements": {"summary": "Barriers for holes were compared with 18 photoemission values from three groups, mostly of simple oxides on GaN. A change of insulator within one group's values was 0.63 eV off, against 1.03 eV for predicting no change, but among the metal oxides alone it was hardly better than predicting no change. Barriers for electrons failed the same check (1.6 eV off, no better than no change), and oxynitrides, the interface's own dipole and the other properties are unchecked.", "properties": {"barrier for holes": {"bar": "missed, with an error in a change of 0.63 eV, where 0.5 was allowed and predicting no change gives 1.03", "least_change_taken_as_resolved": "0.65 eV"}}, "failed": {"barrier for electrons": "an error in a change of 1.63 eV, against a bar of 0.50 and 1.60 for predicting no change"}}, "known_limit": "Against 12 measured cases on GaN and SiC, ten of this method's conduction edges were within about 0.8 eV, as often high as low. MgO's was about 3 eV too low, and that of an oxide of Al and Ti 1.5 eV too high. So a change in the barrier for electrons between insulators was no better than predicting none. Where our DFT code holds a lanthanide's 4f shell in the core, it uses pslibrary's PAW files with an added f projector. That projector was set by agreement with VASP, so a repeat in VASP isn't wholly independent.", "caveats": ["The learned potential treated Nd as La. DFT has Nd with its 4f shell in the core, so the edges leave out any 4f levels.", "By our own rule, a cell is partly crystallised if its cations' strongest Bragg peak is over half a perfect crystal's. Glassy ones have 0.15 to 0.4 of it, and some lie between.", "The hybrid's gaps of these glasses can miss those of real films by about 2 eV either way. Silica's is 9.9 eV against a measured 8.9 (Afanas'ev and Stesmans, 2000), and MgO's barriers on GaN are 2.3 eV for holes and 0.1 for electrons, against a measured 1.2 and 2.8 (Supardan and colleagues, 2019)."], "quench_ps": 13.8, "partly_crystallised": false, "strongest_bragg_peak_of_the_cations": 0.175, "barriers_ev": {"electrons": 1.414, "holes": 1.296}, "r2scan_gap_at_one_k_point_ev": 2.39, "largest_force_left_ev_angstrom": 0.065, "structure_from_learned_potential": {"lattice_angstrom": [[9.567, 5.524, 0.0], [-9.567, 5.524, 0.0], [0.0, 0.0, 47.164]], "sites_fractional": [["Ga", 0.9996, 0.4935, 0.5956], ["Ga", 0.167, 0.8327, 0.5929], ["Ga", 0.0015, 0.0001, 0.5912], ["Ga", 0.1701, 0.3336, 0.5968], ["Ga", 0.3366, 0.6663, 0.596], ["Ga", 0.3364, 0.1639, 0.5931], ["Ga", 0.4979, 0.4997, 0.5965], ["Ga", 0.6732, 0.8333, 0.5963], ["Ga", 0.4922, 0.9907, 0.5967], ["Ga", 0.6664, 0.3307, 0.5874], ["Ga", 0.8355, 0.6623, 0.5961], ["Ga", 0.8337, 0.16, 0.5948], ["N", 0.1666, 0.6621, 0.5823], ["N", 0.3351, 0.998, 0.5793], ["N", 0.1723, 0.1704, 0.5811], ["N", 0.3336, 0.4996, 0.5816], ["N", 0.5043, 0.8317, 0.5823], ["N", 0.5019, 0.3366, 0.5809], ["N", 0.6679, 0.6626, 0.5829], ["N", 0.8317, 0.997, 0.5794], ["N", 0.6631, 0.1604, 0.5829], ["N", 0.8348, 0.4971, 0.5805], ["N", 0.997, 0.828, 0.5803], ["N", 0.001, 0.3284, 0.5819], ["Ga", 0.1672, 0.6659, 0.5403], ["Ga", 0.3339, 0.9997, 0.5391], ["Ga", 0.1675, 0.1682, 0.5397], ["Ga", 0.3331, 0.5, 0.5403], ["Ga", 0.5008, 0.8329, 0.5407], ["Ga", 0.4986, 0.3345, 0.539], ["Ga", 0.6669, 0.6664, 0.5408], ["Ga", 0.8322, 0.999, 0.5391], ["Ga", 0.6659, 0.1633, 0.5396], ["Ga", 0.8355, 0.5019, 0.539], ["Ga", 0.9994, 0.8323, 0.5394], ["Ga", 0.0008, 0.3326, 0.5404], ["N", 0.0, 0.5, 0.5263], ["N", 0.1667, 0.8333, 0.5263], ["N", 0.0, 0.0, 0.5263], ["N", 0.1667, 0.3333, 0.5263], ["N", 0.3333, 0.6667, 0.5263], ["N", 0.3333, 0.1667, 0.5263], ["N", 0.5, 0.5, 0.5263], ["N", 0.6667, 0.8333, 0.5263], ["N", 0.5, 0.0, 0.5263], ["N", 0.6667, 0.3333, 0.5263], ["N", 0.8333, 0.6667, 0.5263], ["N", 0.8333, 0.1667, 0.5263], ["Ga", 0.0, 0.5, 0.4848], ["Ga", 0.1667, 0.8333, 0.4848], ["Ga", 0.0, 0.0, 0.4848], ["Ga", 0.1667, 0.3333, 0.4848], ["Ga", 0.3333, 0.6667, 0.4848], ["Ga", 0.3333, 0.1667, 0.4848], ["Ga", 0.5, 0.5, 0.4848], ["Ga", 0.6667, 0.8333, 0.4848], ["Ga", 0.5, 0.0, 0.4848], ["Ga", 0.6667, 0.3333, 0.4848], ["Ga", 0.8333, 0.6667, 0.4848], ["Ga", 0.8333, 0.1667, 0.4848], ["N", 0.1667, 0.6667, 0.4712], ["N", 0.3333, 1.0, 0.4712], ["N", 0.1667, 0.1667, 0.4712], ["N", 0.3333, 0.5, 0.4712], ["N", 0.5, 0.8333, 0.4712], ["N", 0.5, 0.3333, 0.4712], ["N", 0.6667, 0.6667, 0.4712], ["N", 0.8333, 1.0, 0.4712], ["N", 0.6667, 0.1667, 0.4712], ["N", 0.8333, 0.5, 0.4712], ["N", 0.0, 0.8333, 0.4712], ["N", 1.0, 0.3333, 0.4712], ["Ga", 0.1667, 0.6667, 0.4297], ["Ga", 0.3333, 1.0, 0.4297], ["Ga", 0.1667, 0.1667, 0.4297], ["Ga", 0.3333, 0.5, 0.4297], ["Ga", 0.5, 0.8333, 0.4297], ["Ga", 0.5, 0.3333, 0.4297], ["Ga", 0.6667, 0.6667, 0.4297], ["Ga", 0.8333, 1.0, 0.4297], ["Ga", 0.6667, 0.1667, 0.4297], ["Ga", 0.8333, 0.5, 0.4297], ["Ga", 0.0, 0.8333, 0.4297], ["Ga", 1.0, 0.3333, 0.4297], ["N", 0.0, 0.5, 0.4161], ["N", 0.1667, 0.8333, 0.4161], ["N", 0.0, 0.0, 0.4161], ["N", 0.1667, 0.3333, 0.4161], ["N", 0.3333, 0.6667, 0.4161], ["N", 0.3333, 0.1667, 0.4161], ["N", 0.5, 0.5, 0.4161], ["N", 0.6667, 0.8333, 0.4161], ["N", 0.5, 0.0, 0.4161], ["N", 0.6667, 0.3333, 0.4161], ["N", 0.8333, 0.6667, 0.4161], ["N", 0.8333, 0.1667, 0.4161], ["Ga", 0.0, 0.5, 0.3746], ["Ga", 0.1667, 0.8333, 0.3746], ["Ga", 0.0, 0.0, 0.3746], ["Ga", 0.1667, 0.3333, 0.3746], ["Ga", 0.3333, 0.6667, 0.3746], ["Ga", 0.3333, 0.1667, 0.3746], ["Ga", 0.5, 0.5, 0.3746], ["Ga", 0.6667, 0.8333, 0.3746], ["Ga", 0.5, 0.0, 0.3746], ["Ga", 0.6667, 0.3333, 0.3746], ["Ga", 0.8333, 0.6667, 0.3746], ["Ga", 0.8333, 0.1667, 0.3746], ["N", 0.1667, 0.6667, 0.3611], ["N", 0.3333, 1.0, 0.3611], ["N", 0.1667, 0.1667, 0.3611], ["N", 0.3333, 0.5, 0.3611], ["N", 0.5, 0.8333, 0.3611], ["N", 0.5, 0.3333, 0.3611], ["N", 0.6667, 0.6667, 0.3611], ["N", 0.8333, 1.0, 0.3611], ["N", 0.6667, 0.1667, 0.3611], ["N", 0.8333, 0.5, 0.3611], ["N", 0.0, 0.8333, 0.3611], ["N", 1.0, 0.3333, 0.3611], ["H", 0.3333, 1.0, 0.3394], ["H", 0.1667, 0.1667, 0.3394], ["H", 0.3333, 0.5, 0.3394], ["H", 0.5, 0.8333, 0.3394], ["H", 0.6667, 0.6667, 0.3394], ["H", 0.6667, 0.1667, 0.3394], ["H", 0.8333, 0.5, 0.3394], ["H", 0.0, 0.8333, 0.3394], ["H", 1.0, 0.3333, 0.3394], ["Ga", 0.0018, 0.4992, 0.9962], ["Ga", 0.1721, 0.8353, 0.9984], ["Ga", 0.9993, 0.0037, 0.0006], ["Ga", 0.1629, 0.3289, 0.0014], ["Ga", 0.3338, 0.6676, 0.0009], ["Ga", 0.3386, 0.1715, 0.9993], ["Ga", 0.4994, 0.4989, 0.0042], ["Ga", 0.6642, 0.8308, 0.0014], ["Ga", 0.5054, 0.0025, 0.9983], ["Ga", 0.6697, 0.3293, 0.0019], ["Ga", 0.8311, 0.6633, 0.9987], ["Ga", 0.8312, 0.1663, 0.0031], ["N", 0.1656, 0.6659, 0.0125], ["N", 0.3373, 0.003, 0.0123], ["N", 0.169, 0.1657, 0.0134], ["N", 0.33, 0.4982, 0.015], ["N", 0.4988, 0.8337, 0.0134], ["N", 0.5041, 0.334, 0.0146], ["N", 0.6673, 0.6662, 0.0142], ["N", 0.8322, 0.9985, 0.015], ["N", 0.6656, 0.1626, 0.0158], ["N", 0.8375, 0.5007, 0.0129], ["N", 0.0012, 0.8345, 0.0115], ["N", 0.9992, 0.334, 0.0134], ["Ga", 0.1658, 0.6661, 0.0543], ["Ga", 0.3342, 0.0003, 0.0542], ["Ga", 0.1674, 0.1665, 0.0552], ["Ga", 0.3324, 0.5001, 0.0559], ["Ga", 0.4998, 0.8341, 0.055], ["Ga", 0.5005, 0.3326, 0.0558], ["Ga", 0.6679, 0.6672, 0.0556], ["Ga", 0.8334, 0.9998, 0.0558], ["Ga", 0.6658, 0.1655, 0.0561], ["Ga", 0.8348, 0.5005, 0.0544], ["Ga", 0.0004, 0.8333, 0.0541], ["Ga", 0.0, 0.3346, 0.055], ["N", 0.0, 0.5, 0.0686], ["N", 0.1667, 0.8333, 0.0686], ["N", 0.0, 0.0, 0.0686], ["N", 0.1667, 0.3333, 0.0686], ["N", 0.3333, 0.6667, 0.0686], ["N", 0.3333, 0.1667, 0.0686], ["N", 0.5, 0.5, 0.0686], ["N", 0.6667, 0.8333, 0.0686], ["N", 0.5, 0.0, 0.0686], ["N", 0.6667, 0.3333, 0.0686], ["N", 0.8333, 0.6667, 0.0686], ["N", 0.8333, 0.1667, 0.0686], ["Ga", 0.0, 0.5, 0.1101], ["Ga", 0.1667, 0.8333, 0.1101], ["Ga", 0.0, 0.0, 0.1101], ["Ga", 0.1667, 0.3333, 0.1101], ["Ga", 0.3333, 0.6667, 0.1101], ["Ga", 0.3333, 0.1667, 0.1101], ["Ga", 0.5, 0.5, 0.1101], ["Ga", 0.6667, 0.8333, 0.1101], ["Ga", 0.5, 0.0, 0.1101], ["Ga", 0.6667, 0.3333, 0.1101], ["Ga", 0.8333, 0.6667, 0.1101], ["Ga", 0.8333, 0.1667, 0.1101], ["N", 0.1667, 0.6667, 0.1237], ["N", 0.3333, 1.0, 0.1237], ["N", 0.1667, 0.1667, 0.1237], ["N", 0.3333, 0.5, 0.1237], ["N", 0.5, 0.8333, 0.1237], ["N", 0.5, 0.3333, 0.1237], ["N", 0.6667, 0.6667, 0.1237], ["N", 0.8333, 1.0, 0.1237], ["N", 0.6667, 0.1667, 0.1237], ["N", 0.8333, 0.5, 0.1237], ["N", 0.0, 0.8333, 0.1237], ["N", 1.0, 0.3333, 0.1237], ["Ga", 0.1667, 0.6667, 0.1652], ["Ga", 0.3333, 1.0, 0.1652], ["Ga", 0.1667, 0.1667, 0.1652], ["Ga", 0.3333, 0.5, 0.1652], ["Ga", 0.5, 0.8333, 0.1652], ["Ga", 0.5, 0.3333, 0.1652], ["Ga", 0.6667, 0.6667, 0.1652], ["Ga", 0.8333, 1.0, 0.1652], ["Ga", 0.6667, 0.1667, 0.1652], ["Ga", 0.8333, 0.5, 0.1652], ["Ga", 0.0, 0.8333, 0.1652], ["Ga", 1.0, 0.3333, 0.1652], ["N", 0.0, 0.5, 0.1788], ["N", 0.1667, 0.8333, 0.1788], ["N", 0.0, 0.0, 0.1788], ["N", 0.1667, 0.3333, 0.1788], ["N", 0.3333, 0.6667, 0.1788], ["N", 0.3333, 0.1667, 0.1788], ["N", 0.5, 0.5, 0.1788], ["N", 0.6667, 0.8333, 0.1788], ["N", 0.5, 0.0, 0.1788], ["N", 0.6667, 0.3333, 0.1788], ["N", 0.8333, 0.6667, 0.1788], ["N", 0.8333, 0.1667, 0.1788], ["Ga", 0.0, 0.5, 0.2203], ["Ga", 0.1667, 0.8333, 0.2203], ["Ga", 0.0, 0.0, 0.2203], ["Ga", 0.1667, 0.3333, 0.2203], ["Ga", 0.3333, 0.6667, 0.2203], ["Ga", 0.3333, 0.1667, 0.2203], ["Ga", 0.5, 0.5, 0.2203], ["Ga", 0.6667, 0.8333, 0.2203], ["Ga", 0.5, 0.0, 0.2203], ["Ga", 0.6667, 0.3333, 0.2203], ["Ga", 0.8333, 0.6667, 0.2203], ["Ga", 0.8333, 0.1667, 0.2203], ["N", 0.1667, 0.6667, 0.2338], ["N", 0.3333, 1.0, 0.2338], ["N", 0.1667, 0.1667, 0.2338], ["N", 0.3333, 0.5, 0.2338], ["N", 0.5, 0.8333, 0.2338], ["N", 0.5, 0.3333, 0.2338], ["N", 0.6667, 0.6667, 0.2338], ["N", 0.8333, 1.0, 0.2338], ["N", 0.6667, 0.1667, 0.2338], ["N", 0.8333, 0.5, 0.2338], ["N", 0.0, 0.8333, 0.2338], ["N", 1.0, 0.3333, 0.2338], ["H", 0.3333, 1.0, 0.2555], ["H", 0.1667, 0.1667, 0.2555], ["H", 0.3333, 0.5, 0.2555], ["H", 0.5, 0.8333, 0.2555], ["H", 0.6667, 0.6667, 0.2555], ["H", 0.6667, 0.1667, 0.2555], ["H", 0.8333, 0.5, 0.2555], ["H", 0.0, 0.8333, 0.2555], ["H", 1.0, 0.3333, 0.2555], ["O", 0.7979, 0.7917, 0.9069], ["O", 0.8624, 0.1914, 0.7148], ["Be", 0.6896, 0.165, 0.9512], ["O", 0.8174, 0.0653, 0.7636], ["Nd", 0.9913, 0.5178, 0.8631], ["O", 0.7554, 0.0501, 0.8647], ["O", 0.6916, 0.6873, 0.8276], ["Be", 0.4665, 0.8103, 0.88], ["O", 0.0092, 0.4932, 0.9569], ["O", 0.1061, 0.6048, 0.7666], ["Nd", 0.2437, 0.4257, 0.7909], ["O", 0.4226, 0.5702, 0.8212], ["Nd", 0.8718, 0.4111, 0.7912], ["Be", 0.5547, 0.3936, 0.89], ["Nd", 0.5403, 0.432, 0.8257], ["Be", 0.6731, 0.935, 0.8437], ["Nd", 0.8, 0.4673, 0.9306], ["O", 0.4249, 0.1089, 0.7587], ["O", 0.2783, 0.5384, 0.7377], ["Be", 0.325, 0.5115, 0.6471], ["O", 0.7115, 0.8444, 0.6349], ["Be", 0.8474, 0.996, 0.6431], ["O", 0.8325, 0.3042, 0.8357], ["O", 0.3036, 0.9723, 0.8367], ["O", 0.1887, 0.8427, 0.9594], ["O", 0.1472, 0.2988, 0.7089], ["O", 0.9913, 0.011, 0.6291], ["Be", 0.796, 0.1732, 0.7442], ["O", 0.6798, 0.2973, 0.9644], ["O", 0.5409, 0.9433, 0.7685], ["O", 0.9665, 0.6236, 0.8229], ["Nd", 0.8787, 0.8626, 0.7999], ["O", 0.4613, 0.4862, 0.9648], ["O", 0.8532, 0.4878, 0.6797], ["Be", 0.7689, 0.5486, 0.6982], ["O", 0.2299, 0.7218, 0.858], ["O", 0.5971, 0.4576, 0.6954], ["O", 0.1063, 0.4717, 0.9008], ["Nd", 0.1958, 0.76, 0.8094], ["O", 0.2975, 0.2705, 0.831], ["Nd", 0.0122, 0.8684, 0.6597], ["O", 0.027, 0.325, 0.7588], ["Be", 0.2642, 0.4586, 0.7086], ["Be", 0.3769, 0.8066, 0.6504], ["O", 0.3984, 0.3525, 0.7772], ["O", 0.8151, 0.1387, 0.9631], ["O", 0.971, 0.0264, 0.9615], ["Be", 0.2929, 0.9145, 0.6914], ["O", 0.1754, 0.866, 0.6305], ["Nd", 0.0094, 0.2724, 0.9278], ["O", 0.3165, 0.1914, 0.7202], ["Be", 0.9927, 0.1591, 0.7671], ["O", 0.4371, 0.9506, 0.6343], ["Be", 0.9029, 0.4661, 0.7085], ["Be", 0.1786, 0.1938, 0.7254], ["O", 0.3424, 0.6381, 0.9618], ["Be", 0.462, 0.36, 0.9498], ["Nd", 0.298, 0.4872, 0.8689], ["Nd", 0.2481, 0.1152, 0.792], ["Nd", 0.9773, 0.2847, 0.6645], ["O", 0.5569, 0.415, 0.924], ["Be", 0.3207, 0.0018, 0.6417], ["O", 0.4682, 0.4913, 0.6356], ["Be", 0.0137, 0.3065, 0.7245], ["O", 0.2568, 0.9087, 0.7236], ["Nd", 0.0083, 0.7435, 0.7413], ["O", 0.9839, 0.9396, 0.8457], ["Be", 0.6841, 0.9844, 0.783], ["Nd", 0.5734, 0.3677, 0.7459], ["Nd", 0.9649, 0.1761, 0.8422], ["Nd", 0.588, 0.6712, 0.9283], ["Be", 0.8174, 0.9974, 0.961], ["O", 0.9024, 0.0141, 0.6757], ["O", 0.8191, 0.6547, 0.9599], ["O", 0.5368, 0.0258, 0.9597], ["Nd", 0.2155, 0.0975, 0.8678], ["O", 0.3436, 0.8145, 0.6823], ["O", 0.1017, 0.8743, 0.7841], ["O", 0.1884, 0.3642, 0.6365], ["O", 0.4608, 0.2265, 0.8829], ["Nd", 0.3764, 0.2855, 0.6701], ["O", 0.274, 0.0165, 0.6737], ["Be", 0.321, 0.8838, 0.8612], ["O", 0.9603, 0.4601, 0.6335], ["O", 0.3679, 0.2098, 0.9607], ["Nd", 0.6501, 0.1846, 0.871], ["O", 0.6816, 0.4296, 0.7898], ["O", 0.6955, 0.2175, 0.757], ["O", 0.8405, 0.784, 0.7552], ["O", 0.7283, 0.4436, 0.8779], ["O", 0.0517, 0.1563, 0.7974], ["O", 0.5183, 0.5023, 0.8747], ["O", 0.5441, 0.7978, 0.8532], ["O", 0.988, 0.6655, 0.9031], ["Nd", 0.8298, 0.9408, 0.72], ["Nd", 0.0015, 0.8571, 0.9354], ["Be", 0.5504, 0.0854, 0.7628], ["O", 0.8251, 0.5083, 0.7304], ["Be", 0.8869, 0.5294, 0.6484], ["O", 0.3724, 0.1612, 0.6307], ["O", 0.4128, 0.6904, 0.902], ["O", 0.8393, 0.7202, 0.6956], ["O", 0.8522, 0.6398, 0.6349], ["O", 0.8314, 0.1308, 0.6332], ["Be", 0.321, 0.4901, 0.9628], ["Be", 0.1186, 0.5061, 0.7441], ["Be", 0.3263, 0.0648, 0.7323], ["O", 0.0367, 0.4609, 0.7143], ["Nd", 0.4134, 0.0801, 0.9276], ["O", 0.1987, 0.9737, 0.9072], ["O", 0.6898, 0.8515, 0.9625], ["O", 0.7335, 0.2174, 0.9176], ["O", 0.0678, 0.0971, 0.7462], ["O", 0.7204, 0.9539, 0.8123], ["Be", 0.5558, 0.696, 0.8325], ["O", 0.3527, 0.6657, 0.6359], ["O", 0.112, 0.2354, 0.8843], ["Nd", 0.835, 0.7125, 0.8675], ["O", 0.4423, 0.9382, 0.8835], ["Nd", 0.614, 0.6684, 0.6704], ["Nd", 0.2058, 0.6804, 0.9271], ["Nd", 0.4094, 0.7791, 0.7271], ["O", 0.5975, 0.7991, 0.7083], ["O", 0.3519, 0.511, 0.6816], ["O", 0.1831, 0.3531, 0.962], ["O", 0.1226, 0.4302, 0.8321]]}, "structure_after_r2scan": {"lattice_angstrom": [[9.567, 5.524, 0.0], [-9.567, 5.524, 0.0], [0.0, 0.0, 47.164]], "sites_fractional": [["Ga", 0.9975, 0.4933, 0.5968], ["Ga", 0.1654, 0.8342, 0.5938], ["Ga", 0.0003, 1.0, 0.5915], ["Ga", 0.1689, 0.3343, 0.598], ["Ga", 0.335, 0.6675, 0.5969], ["Ga", 0.3359, 0.1655, 0.5941], ["Ga", 0.4973, 0.5014, 0.5975], ["Ga", 0.6728, 0.8343, 0.5976], ["Ga", 0.4904, 0.9912, 0.5976], ["Ga", 0.6657, 0.3314, 0.5882], ["Ga", 0.8364, 0.6646, 0.5965], ["Ga", 0.833, 0.1607, 0.5954], ["N", 0.1651, 0.6629, 0.583], ["N", 0.3344, 0.9996, 0.5799], ["N", 0.1714, 0.1714, 0.5816], ["N", 0.3325, 0.5004, 0.5823], ["N", 0.5033, 0.8323, 0.583], ["N", 0.5013, 0.3381, 0.5814], ["N", 0.6675, 0.6639, 0.5834], ["N", 0.8302, 0.9973, 0.5797], ["N", 0.6622, 0.1608, 0.5832], ["N", 0.8344, 0.4978, 0.581], ["N", 0.9969, 0.8292, 0.5802], ["N", 0.0007, 0.3296, 0.5825], ["Ga", 0.1669, 0.666, 0.5409], ["Ga", 0.3338, 0.9999, 0.5396], ["Ga", 0.1676, 0.1686, 0.5401], ["Ga", 0.3328, 0.5001, 0.5408], ["Ga", 0.5008, 0.833, 0.5411], ["Ga", 0.4985, 0.3347, 0.5395], ["Ga", 0.6669, 0.6667, 0.5413], ["Ga", 0.8318, 0.9989, 0.5395], ["Ga", 0.6657, 0.1632, 0.54], ["Ga", 0.8356, 0.5021, 0.5394], ["Ga", 0.9995, 0.8324, 0.5395], ["Ga", 0.0009, 0.3329, 0.5408], ["N", 0.0, 0.5, 0.5263], ["N", 0.1667, 0.8333, 0.5263], ["N", 0.0, 0.0, 0.5263], ["N", 0.1667, 0.3333, 0.5263], ["N", 0.3333, 0.6667, 0.5263], ["N", 0.3333, 0.1667, 0.5263], ["N", 0.5, 0.5, 0.5263], ["N", 0.6667, 0.8333, 0.5263], ["N", 0.5, 0.0, 0.5263], ["N", 0.6667, 0.3333, 0.5263], ["N", 0.8333, 0.6667, 0.5263], ["N", 0.8333, 0.1667, 0.5263], ["Ga", 0.0, 0.5, 0.4848], ["Ga", 0.1667, 0.8333, 0.4848], ["Ga", 0.0, 0.0, 0.4848], ["Ga", 0.1667, 0.3333, 0.4848], ["Ga", 0.3333, 0.6667, 0.4848], ["Ga", 0.3333, 0.1667, 0.4848], ["Ga", 0.5, 0.5, 0.4848], ["Ga", 0.6667, 0.8333, 0.4848], ["Ga", 0.5, 0.0, 0.4848], ["Ga", 0.6667, 0.3333, 0.4848], ["Ga", 0.8333, 0.6667, 0.4848], ["Ga", 0.8333, 0.1667, 0.4848], ["N", 0.1667, 0.6667, 0.4712], ["N", 0.3333, 1.0, 0.4712], ["N", 0.1667, 0.1667, 0.4712], ["N", 0.3333, 0.5, 0.4712], ["N", 0.5, 0.8333, 0.4712], ["N", 0.5, 0.3333, 0.4712], ["N", 0.6667, 0.6667, 0.4712], ["N", 0.8333, 1.0, 0.4712], ["N", 0.6667, 0.1667, 0.4712], ["N", 0.8333, 0.5, 0.4712], ["N", 0.0, 0.8333, 0.4712], ["N", 1.0, 0.3333, 0.4712], ["Ga", 0.1667, 0.6667, 0.4297], ["Ga", 0.3333, 1.0, 0.4297], ["Ga", 0.1667, 0.1667, 0.4297], ["Ga", 0.3333, 0.5, 0.4297], ["Ga", 0.5, 0.8333, 0.4297], ["Ga", 0.5, 0.3333, 0.4297], ["Ga", 0.6667, 0.6667, 0.4297], ["Ga", 0.8333, 1.0, 0.4297], ["Ga", 0.6667, 0.1667, 0.4297], ["Ga", 0.8333, 0.5, 0.4297], ["Ga", 0.0, 0.8333, 0.4297], ["Ga", 1.0, 0.3333, 0.4297], ["N", 0.0, 0.5, 0.4161], ["N", 0.1667, 0.8333, 0.4161], ["N", 0.0, 0.0, 0.4161], ["N", 0.1667, 0.3333, 0.4161], ["N", 0.3333, 0.6667, 0.4161], ["N", 0.3333, 0.1667, 0.4161], ["N", 0.5, 0.5, 0.4161], ["N", 0.6667, 0.8333, 0.4161], ["N", 0.5, 0.0, 0.4161], ["N", 0.6667, 0.3333, 0.4161], ["N", 0.8333, 0.6667, 0.4161], ["N", 0.8333, 0.1667, 0.4161], ["Ga", 0.0, 0.5, 0.3746], ["Ga", 0.1667, 0.8333, 0.3746], ["Ga", 0.0, 0.0, 0.3746], ["Ga", 0.1667, 0.3333, 0.3746], ["Ga", 0.3333, 0.6667, 0.3746], ["Ga", 0.3333, 0.1667, 0.3746], ["Ga", 0.5, 0.5, 0.3746], ["Ga", 0.6667, 0.8333, 0.3746], ["Ga", 0.5, 0.0, 0.3746], ["Ga", 0.6667, 0.3333, 0.3746], ["Ga", 0.8333, 0.6667, 0.3746], ["Ga", 0.8333, 0.1667, 0.3746], ["N", 0.1667, 0.6667, 0.3611], ["N", 0.3333, 1.0, 0.3611], ["N", 0.1667, 0.1667, 0.3611], ["N", 0.3333, 0.5, 0.3611], ["N", 0.5, 0.8333, 0.3611], ["N", 0.5, 0.3333, 0.3611], ["N", 0.6667, 0.6667, 0.3611], ["N", 0.8333, 1.0, 0.3611], ["N", 0.6667, 0.1667, 0.3611], ["N", 0.8333, 0.5, 0.3611], ["N", 0.0, 0.8333, 0.3611], ["N", 1.0, 0.3333, 0.3611], ["H", 0.3333, 1.0, 0.3394], ["H", 0.1667, 0.1667, 0.3394], ["H", 0.3333, 0.5, 0.3394], ["H", 0.5, 0.8333, 0.3394], ["H", 0.6667, 0.6667, 0.3394], ["H", 0.6667, 0.1667, 0.3394], ["H", 0.8333, 0.5, 0.3394], ["H", 0.0, 0.8333, 0.3394], ["H", 1.0, 0.3333, 0.3394], ["Ga", 0.0005, 0.5005, 0.9955], ["Ga", 0.1718, 0.8378, 0.9973], ["Ga", 0.9992, 0.0043, 0.9998], ["Ga", 0.1624, 0.3306, 0.0007], ["Ga", 0.333, 0.6698, 0.0003], ["Ga", 0.3402, 0.1751, 0.9982], ["Ga", 0.4987, 0.5015, 0.0034], ["Ga", 0.6639, 0.8315, 0.0006], ["Ga", 0.5063, 0.0056, 0.997], ["Ga", 0.6709, 0.3319, 0.001], ["Ga", 0.8318, 0.6642, 0.9987], ["Ga", 0.831, 0.1673, 0.0022], ["N", 0.1649, 0.6682, 0.012], ["N", 0.3378, 0.0055, 0.0114], ["N", 0.1694, 0.1674, 0.0127], ["N", 0.3294, 0.5001, 0.0147], ["N", 0.4992, 0.8362, 0.0128], ["N", 0.5047, 0.3369, 0.014], ["N", 0.6673, 0.6676, 0.0138], ["N", 0.8323, 0.9997, 0.0145], ["N", 0.6658, 0.1644, 0.0152], ["N", 0.8381, 0.5018, 0.013], ["N", 0.0019, 0.8362, 0.0114], ["N", 0.9988, 0.3353, 0.0129], ["Ga", 0.1654, 0.6665, 0.0539], ["Ga", 0.3343, 0.0007, 0.0537], ["Ga", 0.1674, 0.1667, 0.0547], ["Ga", 0.3323, 0.5003, 0.0556], ["Ga", 0.4998, 0.8345, 0.0545], ["Ga", 0.5007, 0.3331, 0.0553], ["Ga", 0.6678, 0.6674, 0.0553], ["Ga", 0.8333, 0.9999, 0.0554], ["Ga", 0.6658, 0.1656, 0.0556], ["Ga", 0.8348, 0.5005, 0.0543], ["Ga", 0.0007, 0.8336, 0.0539], ["Ga", 0.9998, 0.3347, 0.0547], ["N", 0.0, 0.5, 0.0686], ["N", 0.1667, 0.8333, 0.0686], ["N", 0.0, 0.0, 0.0686], ["N", 0.1667, 0.3333, 0.0686], ["N", 0.3333, 0.6667, 0.0686], ["N", 0.3333, 0.1667, 0.0686], ["N", 0.5, 0.5, 0.0686], ["N", 0.6667, 0.8333, 0.0686], ["N", 0.5, 0.0, 0.0686], ["N", 0.6667, 0.3333, 0.0686], ["N", 0.8333, 0.6667, 0.0686], ["N", 0.8333, 0.1667, 0.0686], ["Ga", 0.0, 0.5, 0.1101], ["Ga", 0.1667, 0.8333, 0.1101], ["Ga", 0.0, 0.0, 0.1101], ["Ga", 0.1667, 0.3333, 0.1101], ["Ga", 0.3333, 0.6667, 0.1101], ["Ga", 0.3333, 0.1667, 0.1101], ["Ga", 0.5, 0.5, 0.1101], ["Ga", 0.6667, 0.8333, 0.1101], ["Ga", 0.5, 0.0, 0.1101], ["Ga", 0.6667, 0.3333, 0.1101], ["Ga", 0.8333, 0.6667, 0.1101], ["Ga", 0.8333, 0.1667, 0.1101], ["N", 0.1667, 0.6667, 0.1237], ["N", 0.3333, 1.0, 0.1237], ["N", 0.1667, 0.1667, 0.1237], ["N", 0.3333, 0.5, 0.1237], ["N", 0.5, 0.8333, 0.1237], ["N", 0.5, 0.3333, 0.1237], ["N", 0.6667, 0.6667, 0.1237], ["N", 0.8333, 1.0, 0.1237], ["N", 0.6667, 0.1667, 0.1237], ["N", 0.8333, 0.5, 0.1237], ["N", 0.0, 0.8333, 0.1237], ["N", 1.0, 0.3333, 0.1237], ["Ga", 0.1667, 0.6667, 0.1652], ["Ga", 0.3333, 1.0, 0.1652], ["Ga", 0.1667, 0.1667, 0.1652], ["Ga", 0.3333, 0.5, 0.1652], ["Ga", 0.5, 0.8333, 0.1652], ["Ga", 0.5, 0.3333, 0.1652], ["Ga", 0.6667, 0.6667, 0.1652], ["Ga", 0.8333, 1.0, 0.1652], ["Ga", 0.6667, 0.1667, 0.1652], ["Ga", 0.8333, 0.5, 0.1652], ["Ga", 0.0, 0.8333, 0.1652], ["Ga", 1.0, 0.3333, 0.1652], ["N", 0.0, 0.5, 0.1788], ["N", 0.1667, 0.8333, 0.1788], ["N", 0.0, 0.0, 0.1788], ["N", 0.1667, 0.3333, 0.1788], ["N", 0.3333, 0.6667, 0.1788], ["N", 0.3333, 0.1667, 0.1788], ["N", 0.5, 0.5, 0.1788], ["N", 0.6667, 0.8333, 0.1788], ["N", 0.5, 0.0, 0.1788], ["N", 0.6667, 0.3333, 0.1788], ["N", 0.8333, 0.6667, 0.1788], ["N", 0.8333, 0.1667, 0.1788], ["Ga", 0.0, 0.5, 0.2203], ["Ga", 0.1667, 0.8333, 0.2203], ["Ga", 0.0, 0.0, 0.2203], ["Ga", 0.1667, 0.3333, 0.2203], ["Ga", 0.3333, 0.6667, 0.2203], ["Ga", 0.3333, 0.1667, 0.2203], ["Ga", 0.5, 0.5, 0.2203], ["Ga", 0.6667, 0.8333, 0.2203], ["Ga", 0.5, 0.0, 0.2203], ["Ga", 0.6667, 0.3333, 0.2203], ["Ga", 0.8333, 0.6667, 0.2203], ["Ga", 0.8333, 0.1667, 0.2203], ["N", 0.1667, 0.6667, 0.2338], ["N", 0.3333, 1.0, 0.2338], ["N", 0.1667, 0.1667, 0.2338], ["N", 0.3333, 0.5, 0.2338], ["N", 0.5, 0.8333, 0.2338], ["N", 0.5, 0.3333, 0.2338], ["N", 0.6667, 0.6667, 0.2338], ["N", 0.8333, 1.0, 0.2338], ["N", 0.6667, 0.1667, 0.2338], ["N", 0.8333, 0.5, 0.2338], ["N", 0.0, 0.8333, 0.2338], ["N", 1.0, 0.3333, 0.2338], ["H", 0.3333, 1.0, 0.2555], ["H", 0.1667, 0.1667, 0.2555], ["H", 0.3333, 0.5, 0.2555], ["H", 0.5, 0.8333, 0.2555], ["H", 0.6667, 0.6667, 0.2555], ["H", 0.6667, 0.1667, 0.2555], ["H", 0.8333, 0.5, 0.2555], ["H", 0.0, 0.8333, 0.2555], ["H", 1.0, 0.3333, 0.2555], ["O", 0.7896, 0.7831, 0.9058], ["O", 0.8576, 0.2017, 0.7148], ["Be", 0.6919, 0.1729, 0.9504], ["O", 0.8081, 0.0689, 0.7628], ["Nd", 0.981, 0.5163, 0.8636], ["O", 0.7494, 0.0561, 0.8649], ["O", 0.6879, 0.7027, 0.8287], ["Be", 0.4548, 0.8151, 0.8797], ["O", 0.0071, 0.4956, 0.9558], ["O", 0.0876, 0.6088, 0.7694], ["Nd", 0.2308, 0.4239, 0.7918], ["O", 0.4154, 0.5827, 0.8202], ["Nd", 0.8608, 0.4163, 0.7928], ["Be", 0.5488, 0.3957, 0.8901], ["Nd", 0.5297, 0.4508, 0.8236], ["Be", 0.6636, 0.9453, 0.8435], ["Nd", 0.7951, 0.4733, 0.9291], ["O", 0.4139, 0.1175, 0.7585], ["O", 0.2714, 0.5528, 0.7391], ["Be", 0.3233, 0.5161, 0.6483], ["O", 0.7082, 0.8452, 0.6364], ["Be", 0.8475, 0.999, 0.6438], ["O", 0.8234, 0.3079, 0.8366], ["O", 0.2907, 0.9833, 0.8366], ["O", 0.1872, 0.8484, 0.9578], ["O", 0.1405, 0.3124, 0.7093], ["O", 0.9849, 0.0053, 0.6291], ["Be", 0.7864, 0.1786, 0.744], ["O", 0.6873, 0.3054, 0.9637], ["O", 0.5303, 0.9497, 0.7668], ["O", 0.9483, 0.6269, 0.8255], ["Nd", 0.8707, 0.8849, 0.7995], ["O", 0.4585, 0.4927, 0.9641], ["O", 0.8525, 0.5022, 0.6808], ["Be", 0.763, 0.5575, 0.6996], ["O", 0.2184, 0.729, 0.8576], ["O", 0.5913, 0.4639, 0.6963], ["O", 0.1025, 0.4747, 0.8998], ["Nd", 0.1693, 0.7634, 0.8107], ["O", 0.2868, 0.2796, 0.8306], ["Nd", 0.0073, 0.8714, 0.6604], ["O", 0.0202, 0.3321, 0.7602], ["Be", 0.2601, 0.4706, 0.7098], ["Be", 0.37, 0.8101, 0.6515], ["O", 0.3894, 0.3584, 0.7775], ["O", 0.8148, 0.1383, 0.9623], ["O", 0.9673, 0.0189, 0.9606], ["Be", 0.2786, 0.9158, 0.6926], ["O", 0.1719, 0.8702, 0.6311], ["Nd", 0.0039, 0.2796, 0.9273], ["O", 0.3086, 0.2009, 0.7193], ["Be", 0.9853, 0.1647, 0.7669], ["O", 0.4331, 0.954, 0.6352], ["Be", 0.8978, 0.4781, 0.7098], ["Be", 0.1704, 0.2036, 0.7249], ["O", 0.3337, 0.6396, 0.9612], ["Be", 0.4653, 0.3692, 0.9487], ["Nd", 0.287, 0.4916, 0.8675], ["Nd", 0.2417, 0.1203, 0.7937], ["Nd", 0.9746, 0.2838, 0.6657], ["O", 0.5644, 0.4386, 0.9237], ["Be", 0.3148, 0.006, 0.6427], ["O", 0.4668, 0.4974, 0.6368], ["Be", 0.0075, 0.3185, 0.7253], ["O", 0.2387, 0.9115, 0.7247], ["Nd", 0.9942, 0.7513, 0.7432], ["O", 0.9857, 0.9552, 0.8457], ["Be", 0.673, 0.9909, 0.782], ["Nd", 0.5641, 0.3686, 0.7467], ["Nd", 0.9594, 0.1818, 0.8428], ["Nd", 0.5803, 0.6729, 0.9267], ["Be", 0.8156, 0.9958, 0.9599], ["O", 0.9108, 0.0276, 0.6761], ["O", 0.823, 0.6524, 0.9601], ["O", 0.5368, 0.0339, 0.9582], ["Nd", 0.2183, 0.1152, 0.8686], ["O", 0.3345, 0.8196, 0.6835], ["O", 0.0855, 0.8835, 0.7854], ["O", 0.186, 0.3646, 0.6382], ["O", 0.4553, 0.2215, 0.8882], ["Nd", 0.3735, 0.295, 0.6709], ["O", 0.2624, 0.0188, 0.6744], ["Be", 0.3101, 0.892, 0.8608], ["O", 0.9546, 0.4574, 0.6349], ["O", 0.3739, 0.2175, 0.9594], ["Nd", 0.6491, 0.1925, 0.8732], ["O", 0.6714, 0.433, 0.7904], ["O", 0.6859, 0.2238, 0.7569], ["O", 0.8309, 0.799, 0.7558], ["O", 0.7206, 0.4438, 0.8779], ["O", 0.0405, 0.1558, 0.7975], ["O", 0.4911, 0.4826, 0.8732], ["O", 0.5334, 0.8083, 0.8528], ["O", 0.9828, 0.6629, 0.9028], ["Nd", 0.8254, 0.9488, 0.7199], ["Nd", 0.9882, 0.8483, 0.9341], ["Be", 0.5389, 0.0919, 0.7622], ["O", 0.8161, 0.5192, 0.7313], ["Be", 0.888, 0.5357, 0.6493], ["O", 0.3704, 0.1674, 0.6319], ["O", 0.4038, 0.692, 0.9013], ["O", 0.8333, 0.7321, 0.6964], ["O", 0.8593, 0.6485, 0.6352], ["O", 0.8322, 0.1327, 0.6337], ["Be", 0.3165, 0.4933, 0.962], ["Be", 0.1104, 0.5182, 0.7461], ["Be", 0.3113, 0.0711, 0.7324], ["O", 0.0298, 0.4727, 0.7165], ["Nd", 0.3867, 0.0635, 0.9278], ["O", 0.1775, 0.9725, 0.9058], ["O", 0.6869, 0.8493, 0.9615], ["O", 0.7579, 0.2376, 0.9168], ["O", 0.0597, 0.1053, 0.7455], ["O", 0.7076, 0.9635, 0.8118], ["Be", 0.5485, 0.7095, 0.8321], ["O", 0.3466, 0.6682, 0.637], ["O", 0.1058, 0.2414, 0.8835], ["Nd", 0.8466, 0.7302, 0.8648], ["O", 0.4312, 0.9444, 0.8837], ["Nd", 0.6076, 0.6721, 0.6723], ["Nd", 0.1945, 0.6737, 0.9266], ["Nd", 0.4057, 0.7885, 0.7274], ["O", 0.5946, 0.8081, 0.7084], ["O", 0.3514, 0.5176, 0.6828], ["O", 0.1792, 0.3554, 0.9612], ["O", 0.1095, 0.4322, 0.8323]]}, "definitions": "The barrier for holes is the channel's valence edge less the insulator's, and that for electrons is the insulator's conduction edge less the channel's. By our own rule, the glass's valence edge passes over one filled level for every 20 anions, which in oxides usually puts it 0.2 to 0.7 eV under the highest, and with nitrogen can put it further. Its conduction edge passes over up to as many empty levels that are spread over fewer than ten atoms.", "run_times": ["r²SCAN and HSE06 on the channel's crystal in our DFT code (4 atoms): 11 s on 16 vCPUs (Intel Xeon).", "melt, quench and vibrations of the glass with PET-MAD, 6 runs (117 atoms): 1,978 to 2,668 s each on 4 vCPUs (AMD EPYC).", "r²SCAN relaxation of the glass in our DFT code, 6 runs (117 atoms): 189 to 383 s each on 16 vCPUs (AMD EPYC, Intel Xeon).", "levels of the glass in our DFT code, once with HSE06 and twice with dielectric-dependent PBE0, 6 runs (117 atoms): 188 to 441 s each on 16 vCPUs (AMD EPYC, Intel Xeon).", "melt and quench of the insulator on the channel with PET-MAD, 10 runs (294 atoms): 1,024 to 3,046 s each on 16 vCPUs (AMD EPYC).", "r²SCAN relaxation of the stack in our DFT code, 10 runs (384 atoms): 385 to 905 s each on 16 vCPUs (AMD EPYC, Intel Xeon)."]}